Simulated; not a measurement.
{"step": "Si–H–Si → Si–Si + H on a nearby anion, in a cell of charge +1", "site": "a vacancy of O", "place": "1.4 Å into the amorphous SiO₂ from interface 1, Si(001) under SiO₂", "stack": "SiO₂ on Si(001) (model 2)", "series": ["the reactions of one O vacancy (at O191, a vacancy of O) in a stack of SiO₂ on Si(001) (model 2), by the reagent", "the step Si–H–Si → Si–Si + H on a nearby anion, in a cell of charge +1, at the O vacancy of amorphous SiO₂ in a stack of SiO₂ on Si(001) (model 2), by its depth at interface 1, Si(001) under SiO₂"], "model": "The clean cell has 257 atoms and is 12.2 × 12.2 Å in the plane. It repeats 18 Å of Si and 12 Å of amorphous SiO₂, with no vacuum. In the plane the Si has r²SCAN's lattice constant (a = 5.444 Å). The film is one small, fully bonded network of about 2.2 g/cm³, which stands in for the glass. The channel's atoms with one, two and three bonds to O number 5, 4 and 3 at interface 1, and 3, 4 and 5 at interface 2. The cell is one of 48 networks that were annealed by switching bonds under a model of springs, with six H atoms on chosen sorts of site. The learned potential PET-MAD relaxed the lowest, and r²SCAN chose among eight for a low energy, a clean gap, a small field in the channel and a usual density. The cell was aged until 47 anneals and pushes with PET-MAD proposed nothing that r²SCAN put 0.01 eV lower. r²SCAN then relaxed its atoms and its period. A real interface has many local structures, and this is only one.", "method": "Plane-wave PAW DFT in our DFT code, with waves that fade out about a cutoff of 510 eV and end at 561, the one k-point (¼, ¼, ¼) and 0.01 eV of Gaussian smearing. A model of springs sketched routes for this step, with its possible partners and the sides from which they meet. A learned potential followed those, and proposed 4 routes. The meta-GGA r²SCAN took a single point at each one's top, and relaxed the ends of each, with all atoms free in a fixed lattice. It ran a climbing-image nudged elastic band of five inner images on 2 of them, and the one with about the lowest top is given, with a preference for the named bonds and for low ends. The screened hybrid HSE06 then relaxed that route's ends and band again. The values in the double range-separated hybrid HISS are single points on HSE06's structures. A charge's periodic images are removed by this study's own solution of Komsa and Pasquarello's model for layered dielectrics. A band edge is the bulk's in the same functional, lined up by the potential in its layer. Every functional's start, top and end were solved with a search for lower electronic states. This is one step at one site of one model, and another mechanism can be lower. The energies have no vibrations, tunnelling or temperature.", "known_errors": "Against 10 measured activation energies of H₂'s reaction with dangling bonds and of the H's loss, with zero-point terms, HSE06 was 0.35 eV off on average (16% of their size). That missed our marks, but beat predicting no change between like cases. The others' mean misses were: HISS 0.36 eV (17%), r²SCAN 0.39 eV (18%). At the Si and Ge of a channel, its barriers counted from H₂ in the gas were on average 0.33 eV too low (21%), and its energies to free an H atom 0.48 eV too high (18%). Some of the measured barriers count from H₂ dissolved in the oxide, which could move that first error by 0.1 eV (6%) either way. Those are all in Si, SiGe, SiC or SiO₂, and no other material's, passivant's or step's energy was checked. In 162 cases drawn at random, a wider search from another seed found a top over 0.1 eV lower in r²SCAN for 11, by up to 1.05 eV (65% of its barrier). In 124 cases, VASP's r²SCAN barrier on the same structures differed by 0.01 eV on average (0.9%).", "conventions": "The reaction energy is the end's less the start's. Each is this route's own local minimum, with the reactants or the products side by side, and their lowest form can lie well under it. Atoms keep their numbers in the clean stack, but for added ones and the site's own H, which follow those, and z runs across the layers. Each near atom is given in one periodic image, so a bond may cross the cell's edge. An IAO charge is an atom's charge in our DFT code's intrinsic atomic orbitals. This thin cell's gap is wider than the bulk's, so it can hold a carrier on atoms that it would leave in a thick layer.", "bonds_in_HSE06": {"broken": ["Si131–H258", "Si154–H258"], "formed": ["Si131–Si154", "O221–H258"]}, "barrier_eV": {"HSE06": 2.0, "HISS": 2.19, "r²SCAN": 2.02}, "reverse_barrier_eV": {"HSE06": 1.57, "HISS": 1.7, "r²SCAN": 1.47}, "reaction_energy_eV": {"HSE06": 0.43, "HISS": 0.49, "r²SCAN": 0.56}, "agreement_of_the_functionals": {"spread_of_the_barrier": "0.19 eV, or 9% of HSE06's barrier", "all_give_the_reaction_energy_one_sign": true}, "paths": {"HSE06": {"distance_along_it_angstrom": [0.0, 0.91, 1.91, 2.79, 3.61, 4.3, 5.05], "uncorrected_energy_eV": [0.0, 0.03, 0.34, 2.01, 0.64, 0.43, 0.42], "lengths_angstrom": {"Si131–Si154": [3.32, 3.3, 3.08, 2.7, 2.48, 2.45, 2.45], "Si131–H258": [1.78, 1.77, 1.75, 1.75, 2.23, 2.39, 2.4], "Si154–H258": [1.58, 1.57, 1.53, 1.97, 2.68, 3.01, 3.04], "O221–H258": [2.49, 2.44, 2.08, 1.28, 0.97, 0.97, 0.97]}}, "r²SCAN": {"distance_along_it_angstrom": [0.0, 0.59, 1.25, 1.91, 2.5, 3.44, 4.28], "uncorrected_energy_eV": [0.0, 0.02, 0.15, 0.79, 2.03, 0.66, 0.55], "lengths_angstrom": {"Si131–Si154": [3.33, 3.3, 3.18, 2.9, 2.68, 2.46, 2.45], "Si131–H258": [1.77, 1.77, 1.75, 1.77, 1.76, 2.29, 2.4], "Si154–H258": [1.58, 1.57, 1.54, 1.56, 1.98, 2.78, 3.03], "O221–H258": [2.5, 2.46, 2.26, 1.88, 1.28, 0.97, 0.97]}}}, "hydrogen's_vibrations_in_r²SCAN": {"moving_atoms_with_all_others_held": ["H258"], "harmonic_modes_per_cm": {"start": [751, 818, 1780], "top": ["1517i", 707, 1585], "end": [302, 1104, 3579]}, "zero_point_energy_to_add_eV": {"barrier": {"H": -0.066, "D": -0.046}, "reverse_barrier": {"H": -0.167, "D": -0.118}, "reaction_energy": {"H": 0.101, "D": 0.072}}}, "rates": {"about": "Estimates as (kT/h) exp(−barrier/kT), with any zero-point term above, and with no entropy or tunnelling. They are for atoms that already lie as at that end, so the supply of a reactant isn't in them. A barrier under 0.15 eV has none, nor has a path with no top between its ends, or an end that is held or that lies over a dip. The isotope ratio is from the harmonic partition functions of the modes above. An error of 0.1 eV is a factor of 18 at 125 °C, and of 6 at 400 °C.", "forward at 125 °C": {"log10_per_second": {"HSE06": -11.6, "HISS": -14.0, "r²SCAN": -11.8}, "spread_in_decades": 2.4, "rate_over_that_with_D_for_every_moving_H": 1.9}, "forward at 400 °C": {"log10_per_second": {"HSE06": -1.3, "HISS": -2.8, "r²SCAN": -1.5}, "spread_in_decades": 1.5, "rate_over_that_with_D_for_every_moving_H": 1.6}, "reverse at 125 °C": {"log10_per_second": {"HSE06": -4.8, "HISS": -6.5, "r²SCAN": -3.6}, "spread_in_decades": 2.9, "rate_over_that_with_D_for_every_moving_H": 4.8}, "reverse at 400 °C": {"log10_per_second": {"HSE06": 2.6, "HISS": 1.7, "r²SCAN": 3.4}, "spread_in_decades": 1.7, "rate_over_that_with_D_for_every_moving_H": 2.7}}, "electrons_in_HSE06": {"gap of Si, eV": 1.13, "start": {"iao_charges": {"H258": -0.23, "Si154": 1.75, "Si131": 0.77, "O221": -0.88}, "localised orbitals over the valence edge of Si": [{"eV": 0.98, "spin": "both", "filling": 0.0, "largest_shares": {"Si131": 0.24, "H258": 0.13, "Si128": 0.06, "Si123": 0.06}}]}, "top": {"iao_charges": {"H258": 0.25, "Si154": 1.5, "Si131": 0.48, "O221": -0.83}, "localised orbitals over the valence edge of Si": [{"eV": 0.77, "spin": "both", "filling": 0.0, "largest_shares": {"Si131": 0.28, "H258": 0.14, "Si123": 0.06, "Si154": 0.05}}]}, "end": {"iao_charges": {"H258": 0.45, "Si154": 1.51, "Si131": 0.27, "O221": -0.73}}}, "ends_in_HSE06": {"start": [{"atom": "H258", "bonds_angstrom": {"Si154": 1.575, "Si131": 1.779}, "bond_angles_degrees": [163.2]}, {"atom": "Si154", "bonds_angstrom": {"H258": 1.575, "O235": 1.58, "O189": 1.583, "O201": 1.585}, "bond_angles_degrees": [102.2, 102.8, 110.7, 110.8, 112.2, 117.3]}, {"atom": "Si131", "bonds_angstrom": {"O221": 1.617, "H258": 1.779, "Si128": 2.302, "Si123": 2.4}, "bond_angles_degrees": [94.0, 101.9, 110.9, 112.3, 116.6, 119.3]}, {"atom": "O221", "bonds_angstrom": {"Si131": 1.617, "Si122": 1.651}, "bond_angles_degrees": [142.3]}], "end": [{"atom": "H258", "bonds_angstrom": {"O221": 0.968}}, {"atom": "Si154", "bonds_angstrom": {"O189": 1.605, "O201": 1.612, "O235": 1.612, "Si131": 2.453}, "bond_angles_degrees": [104.4, 106.3, 108.0, 109.9, 112.5, 115.8]}, {"atom": "Si131", "bonds_angstrom": {"O221": 1.847, "Si128": 2.324, "Si154": 2.453, "Si123": 2.459}, "bond_angles_degrees": [99.3, 101.1, 102.0, 110.2, 120.1, 122.3]}, {"atom": "O221", "bonds_angstrom": {"H258": 0.968, "Si122": 1.796, "Si131": 1.847}, "bond_angles_degrees": [107.5, 112.8, 139.6]}]}, "near_atoms_in_HSE06_angstrom": {"start": {"H258": [-1.19, -0.47, -0.22], "O221": [1.13, -0.01, -0.99], "Si131": [-0.19, -0.63, -1.69], "Si154": [-1.97, -0.77, 1.11], "O235": [-1.62, 0.3, 2.22], "O201": [-1.39, -2.2, 1.52], "Si122": [2.54, 0.77, -1.33], "O189": [-3.48, -0.71, 0.66], "O179": [3.14, 1.28, 0.07], "Si128": [-1.2, 0.86, -3.12], "O238": [-1.82, 2.2, -2.42], "O219": [0.64, -3.67, 0.73], "Si7": [-0.93, -3.69, 1.09], "O255": [3.54, -0.33, -1.95], "Si123": [0.04, -2.78, -2.72], "Si163": [-1.92, 1.71, 2.97], "O207": [-2.23, 2.81, 1.85], "H132": [0.44, -3.82, -1.74], "O190": [-1.82, -4.13, -0.2], "O243": [2.34, 3.59, 0.98], "Si168": [2.48, 2.39, -3.01], "Si114": [0.8, 1.31, -4.32], "Si9": [3.65, 2.71, 0.64], "Si161": [-5.01, -0.41, 0.16], "Si155": [3.81, -1.68, -2.82], "Si113": [1.93, -2.37, -4.08], "O200": [-4.2, -3.58, 0.66]}, "top, those over 0.1 Å from the start": {"H258": [0.0, 0.0, 0.0], "O221": [0.96, 0.1, -0.83], "Si131": [-0.41, -0.7, -1.55], "Si154": [-1.68, -0.61, 0.83], "O235": [-1.52, 0.46, 2.01], "O201": [-1.29, -2.06, 1.42], "Si122": [2.44, 0.83, -1.3], "O189": [-3.19, -0.55, 0.29], "Si128": [-1.24, 0.76, -3.13], "O219": [0.72, -3.61, 0.77], "Si7": [-0.86, -3.58, 1.07], "O255": [3.29, -0.37, -1.93], "O207": [-2.27, 2.95, 1.92], "O190": [-1.7, -4.04, -0.24], "Si161": [-4.8, -0.4, 0.12], "O200": [-4.12, -3.89, 0.64]}, "end, those over 0.1 Å from the start": {"H258": [1.04, 0.21, 0.26], "O221": [1.01, 0.15, -0.71], "Si131": [-0.55, -0.64, -1.32], "Si154": [-1.81, -0.73, 0.78], "O235": [-1.46, 0.43, 1.85], "O201": [-1.36, -2.12, 1.46], "O189": [-3.38, -0.67, 0.48], "Si128": [-1.2, 0.82, -3.01], "O255": [3.3, -0.4, -1.92], "Si123": [-0.02, -2.66, -2.62], "Si163": [-1.87, 1.67, 2.83], "O207": [-2.28, 2.89, 1.88]}}, "other_routes_in_r²SCAN": ["Its top lies 0.11 eV over the given one's."], "run_times": ["r²SCAN relaxation in our DFT code (257 atoms): 65 s on 16 vCPUs (AMD EPYC).", "r²SCAN single point with a search for lower states in our DFT code, 4 runs (257 atoms): 113 to 319 s each on 16 vCPUs (AMD EPYC, Intel Xeon).", "sketches of the reaction's routes from a model of springs: 4 s on 2 vCPUs (AMD EPYC).", "searches for saddles and their ends with a learned potential, and not DFT (257 atoms): 35 s on one shared H100.", "r²SCAN single point in our DFT code, 4 runs (257 atoms): 42 to 237 s each on 16 vCPUs (AMD EPYC, Intel Xeon).", "r²SCAN relaxation of a reaction's end in our DFT code, 8 runs (257 atoms): 136 to 625 s each on 16 vCPUs (Intel Xeon).", "r²SCAN elastic band in our DFT code, 2 runs (257 atoms): 756 to 1,530 s each on 16 vCPUs (AMD EPYC, Intel Xeon).", "HSE06 relaxation in our DFT code (257 atoms): 22 s on one H200.", "HSE06 single point with a search for lower states in our DFT code (257 atoms): 37 s on one H200.", "HSE06 relaxation of a reaction's end in our DFT code, 2 runs (257 atoms): 334 to 363 s each on 16 vCPUs (AMD EPYC, Intel Xeon).", "HSE06 elastic band in our DFT code (257 atoms): 1,953 s on 32 vCPUs (AMD EPYC).", "HSE06 single point with a search for lower states in our DFT code, 3 runs (257 atoms): 609 to 992 s each on 32 vCPUs (AMD EPYC, AMD EPYC 9755, Intel Xeon).", "HISS single point with a search for lower states in our DFT code, 3 runs (257 atoms): 645 to 1,156 s each on 32 vCPUs (AMD EPYC, Intel Xeon).", "HISS single point with a search for lower states in our DFT code (257 atoms): 46 s on one H200.", "r²SCAN displacements of hydrogen in our DFT code, 3 runs (257 atoms): 127 to 388 s each on 16 vCPUs (AMD EPYC, Intel Xeon)."]}